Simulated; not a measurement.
{"formula": "IO2", "space_group": "P2_1/c", "property": "electronic permittivity and Born charges", "method": {"name": "HSE06 perturbation theory, with the ions held, on the structure from r²SCAN+rVV10", "program": "dft", "known_error": "In our tests of HSE06 on 19 crystals without moments, the electronic permittivity was typically 2% from the measured one, and at worst 35% too low."}, "notes": ["The indices and the reflectance, at normal incidence, hold well below the gap and above the vibrations, and the polarisability is by Clausius and Mossotti's relation. A single permittivity is a mean over directions, and the single index and the reflectance follow from the mean electronic permittivity. The principal indices are listed lowest first, and the birefringence is their spread.", "Tensors have x along a and y in the plane of a and b, and a Born tensor is that of the atom at its site's listed position, with a row for each direction of the field. An element's sites are numbered in the structure's order.", "The structure's stability wasn't tested in HSE06.", "The values leave out spin–orbit coupling.", "The remaining notes are on the crystal's structure and ground state.", "The gap in r²SCAN+rVV10 is typically 20 to 30% too narrow, by our tests."], "structure": {"cell": {"a": 7.663, "b": 6.682, "c": 8.267, "beta": 116.2}, "sites": [["I", "4e", 0.1381, 0.1305, 0.3106], ["I", "4e", 0.3234, 0.7433, 0.1398], ["O", "4e", 0.0588, 0.7428, 0.5067], ["O", "4e", 0.3098, 0.0516, 0.2097], ["O", "4e", 0.3148, 0.0482, 0.5528], ["O", "4e", 0.3199, 0.6492, 0.3415]], "relaxed_in": "r²SCAN+rVV10", "starting_structure": "a measured one from the Crystallography Open Database"}, "values": {"electronic_permittivity": 4.78, "refractive_index": 2.19, "principal_refractive_indices": [2.023, 2.129, 2.39], "birefringence": 0.368, "reflectance_below_the_gap": 0.139, "electronic_polarisability_Å3_per_formula_unit": 6.32, "electronic_permittivity_tensor": [[4.24, 0, -0.47], [0, 4.53, 0], [-0.47, 0, 5.56]], "born_charges_e": [{"site": "I1", "mean": 2.98, "tensor": [[2.92, -0.93, -0.75], [-1.36, 1.44, -1.18], [-0.47, -0.78, 4.59]]}, {"site": "I2", "mean": 4.91, "tensor": [[3.76, -1.26, -0.17], [-1.05, 5.61, 0.79], [-0.3, 2.14, 5.36]]}, {"site": "O1", "mean": -1.99, "tensor": [[-2.01, 0.07, -0.06], [-0.11, -1.26, -0.77], [-0.64, -0.22, -2.71]]}, {"site": "O2", "mean": -2.06, "tensor": [[-2.36, 0.64, 0.29], [0.68, -2.35, -0.52], [0.83, -1.24, -1.47]]}, {"site": "O3", "mean": -1.98, "tensor": [[-0.86, -0.52, 0.22], [0.22, -2.29, 0.96], [-0.54, 1.77, -2.8]]}, {"site": "O4", "mean": -1.86, "tensor": [[-1.46, 0.08, 0.47], [-0.09, -1.14, 0.09], [1.12, 0.17, -2.97]]}]}, "ground_state": {"method": "r²SCAN+rVV10", "program": "dft", "energy_above_hull_meV_per_atom": 13, "magnetic_order": "none"}, "notes_on_the_results": {"notes": ["Light that passes straight through the layers has indices of 2.129 and 2.380, which differ by 0.251."]}, "run_times": {"this_property": ["HSE06 single point (24 atoms, 16 k-points): 28 s on 16 vCPUs (Intel Xeon).", "HSE06 DFPT permittivity and Born charges with their ground state (24 atoms, 16 k-points, further k-points of its own for the field's response): 2.4 min on 32 vCPUs (Intel Xeon).", "Together these used 85 vCPU-minutes."]}}